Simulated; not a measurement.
{"molecule": "CoCl2(NH2)", "what": "How amidodichlorocobalt ionises, takes up an electron and breaks into ions, in the gas", "formula": "H2Cl2CoN", "ligands": {"NH2": "amido"}, "about": "Each species is calculated as one molecule in vacuum, in its lowest form found. Molecules are chosen to fill series, and some have never been made.", "series": ["The ions of MCl2(NH2), in the gas", "The ions of CoCl2X, in the gas", "The ions of CoClₙ(NH2), in the gas", "Ions by the loss of Cl from MCl2(NH2), in the gas", "Ions by the loss of Cl from CoCl2X, in the gas", "Ions by the loss of NH2 from MCl2(NH2), in the gas", "Ions by the loss of X from CoCl2X, in the gas", "Ions by the loss of NH2 from CoClₙ(NH2), in the gas"], "method": {"program": "PySCF 2.15.1, with density fitting. Our own code converges most of its orbitals, by direct minimisation, moves the atoms, and does some of its sums in a faster order.", "structures": "Relaxed in ωB97X-D3(BJ) and def2-TZVP (def2-SVP on C and H past 12 atoms), with core potentials beyond Kr, and with diffuse s and p functions for an anion. Differences of its forces gave the harmonic vibrations. Hirshfeld's charges and spins rest on spherical, spin-restricted Hartree–Fock atoms in their ground configurations, with fractional fillings.", "search": "A neutral's shapes, conformers and spins were searched with the learned potential OrbMol-v2, and then with DFT. Each ion was relaxed in its likely spins, first in def2-SVP, from the neutral's structure, from forms that the potential proposed and, with up to 8 atoms, from stretched and bent ones. It's the lowest form that any start reached, even if its bonds changed. Other isomers weren't searched for, and may lie lower.", "energies": "Differences of single points on those structures, with all electrons and scalar relativity (X2C), in x2c-TZVPPall with diffuse s, p and d functions (on H, x2c-TZVPall with a diffuse s). Each electronic state is the lowest found in ωB97X-D3(BJ), and the other methods start from it. Open shells are unrestricted, and so is a singlet where that was found to lower it. The main method is ωB97M-V, whose VV10 term is added after convergence, and B2GP-PLYP is a double hybrid. Each species has the spin that is lowest in ωB97M-V, unless all three other functionals put another lower. PBE0, and r²SCAN more so, tend to spread a hole or an extra electron too widely, which makes such ions too stable. An anion counts only if it holds its electron, in ωB97M-V and at its own structure, since the energy of one that doesn't depends on the basis.", "CCSD(T)": "On BHandHLYP's determinant of the same state, in x2c-QZVPPall with diffuse s to f functions (on H, x2c-TZVPPall with diffuse s and p). The empty orbitals are cut to the natural ones with fillings over about 10⁻⁴, and MP2 adds the rest. The valence is correlated, with the outer core of groups 1 to 12 and the filled d shell of groups 13 and 14. It isn't extrapolated to a complete basis.", "shared_terms": "Every method's value includes the same spin–orbit shift, from two-component X2C with Boettger's screening, in a split-valence basis, with 30% exact and 70% non-collinear Slater exchange, whose spin part is scaled where a transition metal's spin would otherwise change. In tests that scaling itself lowered a state by up to 0.14 eV (2% of an ionisation energy), and which states had it isn't recorded. The shift can also miss much of a degenerate level's lowering, which matters most in small radicals of heavy metals. Adiabatic values and thresholds are for 0 K, with the same unscaled zero-point energies. Vertical ones have none. An affinity is positive where the anion lies below the neutral.", "neutrals_whose_search_was_refined_in_PBE0-D3(BJ)_in_dft": ["CoCl(NH2)", "CoCl2", "NH2"]}, "checks_against_measurements": ["On 24 measured vertical ionisation energies of transition metals' compounds (d⁰ and d¹⁰ halides and oxides, metallocenes and two carbonyls), ωB97M-V is off by a mean of 0.22 eV (2.3%), which passes the limit of 5% that was set beforehand, as do its trends. It had no case like this one, so this counts as unchecked.", "On 23 measured adiabatic ionisation energies of transition metals' compounds (small oxides, carbonyls, Cp compounds and three monofluorides), ωB97M-V is off by a mean of 0.22 eV (2.9%), which passes the limit of 5% that was set beforehand, as do its trends. It had no case like this one, so this counts as unchecked.", "On 36 measured adiabatic electron affinities of transition metals' compounds (mostly oxides and carbonyls, with only two halides), ωB97M-V is off by a mean of 0.20 eV (9.8%), which passes the limit of 12% that was set beforehand, as do its trends. It had no case like this one, so this counts as unchecked.", "On 14 measured vertical detachment energies (two thirds of them of metal halides' closed-shell anions), ωB97M-V is off by a mean of 0.13 eV (2.7%), but that is too few to judge. It gave no value for 1 more. Its mean signed error is -2.0%, and its largest is 0.22 eV. Its differences between related molecules are 17% off, and 5 of the 5 that are clearly not zero have the right sign. The other methods' mean errors are PBE0-D3(BJ) 11.1% on 14, r²SCAN-D4 15.0% on 14, B2GP-PLYP-D3(BJ) 5.4% on 14, CCSD(T) 1.2% on 14.", "On 16 measured thresholds of dissociative ionisation (of halomethanes, three hydrides and three carbonyls), ωB97M-V is off by a mean of 0.25 eV (2.1%), which passes the limit of 3% that was set beforehand, as do its trends. It had no case like this one, so this counts as unchecked.", "Vertical affinities and the other thresholds have no check of their own."], "check_of_the_search": "120 of these molecules, of up to 25 atoms, were drawn at random and calculated again from other starts, with twice the search. Of 63 main-group ones, 59 kept their ionisation energies and adiabatic affinity within 0.05 eV (about 0.5% of an ionisation energy), and in 1 a value changed by over 0.2 eV or only one search found the ion. Of 57 with a transition metal, 54 kept their ionisation energies and adiabatic affinity within 0.05 eV (about 0.5% of an ionisation energy), and in none a value changed by over 0.2 eV or only one search found the ion.", "check_in_a_second_code": "Psi4 1.11 repeated ωB97M-V's single points for 56 small molecules drawn at random, from its own first guess and with no search for the electronic state. Of 99 adiabatic ionisation energies and affinities, 88 agree within 0.02 eV (about 0.2% of an ionisation energy, or 1% of an affinity), and 9 differ by over 0.1 eV. In 8 of those Psi4's total energies are the higher, as they would be if it stopped in a higher state. The median difference is 0.3 meV. ", "doubts": ["Some of these results are doubtful; see the notes after them."], "ionisation": {"vertical_ionisation_energy": {"eV": {"ωB97M-V": 10.05, "PBE0-D3(BJ)": 9.81, "r²SCAN-D4": 9.54, "B2GP-PLYP-D3(BJ)": 9.76, "CCSD(T)": 9.89}, "agreement": "They agree on its sign, and span 0.51 eV (5% of ωB97M-V's).", "of_which_eV": {"spin–orbit": 0.0}}, "adiabatic_ionisation_energy": {"eV": {"ωB97M-V": 9.8, "PBE0-D3(BJ)": 9.63, "r²SCAN-D4": 9.49, "B2GP-PLYP-D3(BJ)": 9.46, "CCSD(T)": 9.71}, "agreement": "They agree on its sign, and span 0.34 eV (3% of ωB97M-V's).", "of_which_eV": {"zero-point": 0.0, "spin–orbit": 0.0}}, "the_ion's_relaxation_from_the_neutral's_structure_in_ωB97M-V_eV": -0.26, "the_orbital_that_is_emptied_in_ωB97M-V": {"percent_on": {"Co 3d": 89, "Co 4s": 6, "Cl 3p": 5}, "rms_radius_Å": 0.9, "without_that_electron_it_is_a": "sextet"}}, "attachment": {"vertical_electron_affinity": {"eV": {"ωB97M-V": 3.31, "PBE0-D3(BJ)": 3.01, "r²SCAN-D4": 2.62, "B2GP-PLYP-D3(BJ)": 3.52, "CCSD(T)": 3.27}, "agreement": "They agree on its sign, and span 0.90 eV (27% of ωB97M-V's).", "of_which_eV": {"spin–orbit": 0.01}}, "adiabatic_electron_affinity": {"eV": {"ωB97M-V": 3.62, "PBE0-D3(BJ)": 3.29, "r²SCAN-D4": 2.84, "B2GP-PLYP-D3(BJ)": 3.82, "CCSD(T)": 3.5}, "agreement": "They agree on its sign, and span 0.98 eV (27% of ωB97M-V's).", "of_which_eV": {"zero-point": 0.03, "spin–orbit": 0.01}}, "anion's_vertical_detachment_energy": {"eV": {"ωB97M-V": 3.91, "PBE0-D3(BJ)": 3.63, "r²SCAN-D4": 3.22, "B2GP-PLYP-D3(BJ)": 4.07, "CCSD(T)": 3.92}, "agreement": "They agree on its sign, and span 0.85 eV (22% of ωB97M-V's).", "of_which_eV": {"spin–orbit": 0.0}}, "the_ion's_relaxation_from_the_neutral's_structure_in_ωB97M-V_eV": -0.28, "the_extra_electron's_orbital_in_the_relaxed_anion_in_ωB97M-V": {"percent_on": {"Co 3d": 87, "Cl 3p": 9}, "rms_radius_Å": 1.1, "without_that_electron_it_is_a": "quintet"}}, "breaking": {"a_threshold_is": "The least energy that an electron has to bring, for two parts at rest in their lowest forms. An ion can appear later than that, since no barrier or rate of breaking is calculated, and attachment happens only at the molecule's resonances, which aren't calculated either. A negative threshold means that the step gives out energy. To break a bond into neutrals or an ion pair, an electron usually has to excite the molecule first, which can take several eV more than the energy given. Only the breaks that are listed were calculated, and another, such as one within a ligand or the loss of H2 or HX, may need less.", "breaks": [{"parts": [{"species": "CoCl(NH2)", "name": "amidochlorocobalt", "spins": {"CoCl(NH2)": "quartet", "CoCl(NH2)⁺": "quintet", "CoCl(NH2)⁻": "triplet"}, "in_ωB97M-V_eV": {"adiabatic ionisation energy": 9.27, "adiabatic electron affinity": 1.74}}, {"species": "Cl", "name": "chlorine atom", "spins": {"Cl": "doublet", "Cl⁺": "triplet", "Cl⁻": "singlet"}, "in_ωB97M-V_eV": {"adiabatic ionisation energy": 12.99, "adiabatic electron affinity": 3.59}}], "thresholds": [{"bond dissociation energy at 0 K": "CoCl2(NH2) → CoCl(NH2) + Cl", "eV": {"ωB97M-V": 2.13, "PBE0-D3(BJ)": 2.36, "r²SCAN-D4": 2.87, "B2GP-PLYP-D3(BJ)": 1.85, "CCSD(T)": 2.25}, "agreement": "They agree on its sign, and span 1.02 eV (48% of ωB97M-V's).", "of_which_eV": {"zero-point": -0.04, "spin–orbit": -0.05}}, {"dissociative ionisation": "e⁻ + CoCl2(NH2) → CoCl(NH2)⁺ + Cl + 2 e⁻", "eV": {"ωB97M-V": 11.39, "PBE0-D3(BJ)": 11.43, "r²SCAN-D4": 11.78, "B2GP-PLYP-D3(BJ)": 11.12, "CCSD(T)": 11.54}, "agreement": "They agree on its sign, and span 0.66 eV (6% of ωB97M-V's).", "of_which_eV": {"zero-point": -0.05, "spin–orbit": -0.05}, "dissociation_energy_of_CoCl2(NH2)⁺_into_these_in_ωB97M-V_eV": 1.59}, {"dissociative ionisation": "e⁻ + CoCl2(NH2) → CoCl(NH2) + Cl⁺ + 2 e⁻", "eV": {"ωB97M-V": 15.11, "PBE0-D3(BJ)": 15.33, "r²SCAN-D4": 15.89, "B2GP-PLYP-D3(BJ)": 14.74, "CCSD(T)": 15.15}, "agreement": "They agree on its sign, and span 1.15 eV (8% of ωB97M-V's).", "of_which_eV": {"zero-point": -0.04, "spin–orbit": -0.02}, "dissociation_energy_of_CoCl2(NH2)⁺_into_these_in_ωB97M-V_eV": 5.31}, {"dissociative attachment": "e⁻ + CoCl2(NH2) → CoCl(NH2)⁻ + Cl", "eV": {"ωB97M-V": 0.39, "PBE0-D3(BJ)": 0.78, "r²SCAN-D4": 1.17, "B2GP-PLYP-D3(BJ)": 0.23, "CCSD(T)": 0.51}, "agreement": "They agree on its sign, and span 0.94 eV (241% of ωB97M-V's).", "of_which_eV": {"zero-point": -0.06, "spin–orbit": -0.05}, "dissociation_energy_of_CoCl2(NH2)⁻_into_these_in_ωB97M-V_eV": 4.01}, {"dissociative attachment": "e⁻ + CoCl2(NH2) → CoCl(NH2) + Cl⁻", "eV": {"ωB97M-V": -1.46, "PBE0-D3(BJ)": -1.16, "r²SCAN-D4": -0.71, "B2GP-PLYP-D3(BJ)": -1.66, "CCSD(T)": -1.28}, "agreement": "They agree on its sign, and span 0.95 eV (65% of ωB97M-V's).", "of_which_eV": {"zero-point": -0.04, "spin–orbit": -0.01}, "dissociation_energy_of_CoCl2(NH2)⁻_into_these_in_ωB97M-V_eV": 2.16}, {"ion pair": "e⁻ + CoCl2(NH2) → CoCl(NH2)⁺ + Cl⁻ + e⁻", "eV": {"ωB97M-V": 7.81, "PBE0-D3(BJ)": 7.91, "r²SCAN-D4": 8.21, "B2GP-PLYP-D3(BJ)": 7.61, "CCSD(T)": 8.02}, "agreement": "They agree on its sign, and span 0.60 eV (8% of ωB97M-V's).", "of_which_eV": {"zero-point": -0.05, "spin–orbit": -0.01}}]}, {"parts": [{"species": "CoCl2", "name": "cobalt dichloride", "spins": {"CoCl2": "quartet", "CoCl2⁺": "quintet", "CoCl2⁻": "triplet"}, "in_ωB97M-V_eV": {"adiabatic ionisation energy": 10.82, "adiabatic electron affinity": 2.53}}, {"species": "NH2", "name": "amino radical", "spins": {"NH2": "doublet", "NH2⁺": "triplet", "NH2⁻": "singlet"}, "in_ωB97M-V_eV": {"adiabatic ionisation energy": 11.11, "adiabatic electron affinity": 0.67}}], "thresholds": [{"bond dissociation energy at 0 K": "CoCl2(NH2) → CoCl2 + NH2", "eV": {"ωB97M-V": 1.24, "PBE0-D3(BJ)": 1.49, "r²SCAN-D4": 1.93, "B2GP-PLYP-D3(BJ)": 1.01, "CCSD(T)": 1.43}, "agreement": "They agree on its sign, and span 0.92 eV (74% of ωB97M-V's).", "of_which_eV": {"zero-point": -0.14, "spin–orbit": -0.01}}, {"dissociative ionisation": "e⁻ + CoCl2(NH2) → CoCl2⁺ + NH2 + 2 e⁻", "eV": {"ωB97M-V": 12.07, "PBE0-D3(BJ)": 11.88, "r²SCAN-D4": 11.89, "B2GP-PLYP-D3(BJ)": 11.63, "CCSD(T)": 12.04}, "agreement": "They agree on its sign, and span 0.44 eV (4% of ωB97M-V's).", "of_which_eV": {"zero-point": -0.14, "spin–orbit": 0.0}, "dissociation_energy_of_CoCl2(NH2)⁺_into_these_in_ωB97M-V_eV": 2.27}, {"dissociative ionisation": "e⁻ + CoCl2(NH2) → CoCl2 + NH2⁺ + 2 e⁻", "eV": {"ωB97M-V": 12.35, "PBE0-D3(BJ)": 12.59, "r²SCAN-D4": 13.01, "B2GP-PLYP-D3(BJ)": 12.09, "CCSD(T)": 12.56}, "agreement": "They agree on its sign, and span 0.92 eV (7% of ωB97M-V's).", "of_which_eV": {"zero-point": -0.2, "spin–orbit": -0.01}, "dissociation_energy_of_CoCl2(NH2)⁺_into_these_in_ωB97M-V_eV": 2.55}, {"dissociative attachment": "e⁻ + CoCl2(NH2) → CoCl2⁻ + NH2", "eV": {"ωB97M-V": -1.29, "PBE0-D3(BJ)": -0.93, "r²SCAN-D4": -0.59, "B2GP-PLYP-D3(BJ)": -1.69, "CCSD(T)": -1.05}, "agreement": "They agree on its sign, and span 1.10 eV (85% of ωB97M-V's).", "of_which_eV": {"zero-point": -0.15, "spin–orbit": -0.01}, "dissociation_energy_of_CoCl2(NH2)⁻_into_these_in_ωB97M-V_eV": 2.33}, {"dissociative attachment": "e⁻ + CoCl2(NH2) → CoCl2 + NH2⁻", "eV": {"ωB97M-V": 0.57, "PBE0-D3(BJ)": 0.95, "r²SCAN-D4": 1.4, "B2GP-PLYP-D3(BJ)": 0.36, "CCSD(T)": 0.71}, "agreement": "They agree on its sign, and span 1.04 eV (182% of ωB97M-V's).", "of_which_eV": {"zero-point": -0.15, "spin–orbit": -0.01}, "dissociation_energy_of_CoCl2(NH2)⁻_into_these_in_ωB97M-V_eV": 4.19}, {"ion pair": "e⁻ + CoCl2(NH2) → CoCl2⁻ + NH2⁺ + e⁻", "eV": {"ωB97M-V": 9.82, "PBE0-D3(BJ)": 10.16, "r²SCAN-D4": 10.49, "B2GP-PLYP-D3(BJ)": 9.4, "CCSD(T)": 10.08}, "agreement": "They agree on its sign, and span 1.09 eV (11% of ωB97M-V's).", "of_which_eV": {"zero-point": -0.21, "spin–orbit": -0.01}}]}], "notes": ["In ωB97M-V the lowest dissociative ionisation here is e⁻ + CoCl2(NH2) → CoCl(NH2)⁺ + Cl + 2 e⁻, at 11.39 eV. It's the lowest in the other methods too.", "In ωB97M-V the lowest dissociative attachment here is e⁻ + CoCl2(NH2) → CoCl(NH2) + Cl⁻, at -1.46 eV. Another is lower in B2GP-PLYP-D3(BJ)."]}, "structures": [{"species": "CoCl2(NH2)", "spin": "quintet", "⟨S²⟩_in_ωB97M-V": 6.02, "spins_relaxed": ["singlet", "triplet", "quintet"], "electronic_energies_of_other_low_spins_over_this_one_eV": {"triplet": {"ωB97M-V": 0.24, "PBE0-D3(BJ)": 0.37, "r²SCAN-D4": 0.6, "B2GP-PLYP-D3(BJ)": 0.07, "note": "This is a mixture of spins (⟨S²⟩ is 2.80 in ωB97M-V), so the pure triplet's gap may differ much."}}, "starts_relaxed": {"by the learned potential": 58, "by DFT": 16}, "in_ωB97X-D3(BJ)": {"parts": [{"part": "Co", "count": 1, "Hirshfeld_charge_e": 0.38, "Hirshfeld_spin": 2.85}, {"part": "Cl", "count": 2, "distances_Å": {"Co–Cl": 2.112}, "Hirshfeld_charge_e": -0.22, "Hirshfeld_spin": 0.27}, {"part": "NH2", "count": 1, "distances_Å": {"Co–N": 1.814}, "Hirshfeld_charge_e": 0.06, "Hirshfeld_spin": 0.61}], "angles_degrees": {"Cl–Co–Cl": [126], "Cl–Co–N": [117]}, "zero_point_energy_eV": 0.727, "harmonic_wavenumbers_cm⁻¹": "81 95 120 126 374 452 514 603 636 1538 3544 3649", "atoms_Å": "Co 0.000 0.000 0.000; Cl -1.719 0.912 -0.821; Cl 0.446 -0.167 2.057; N 1.198 -0.703 -1.167; H 1.085 -0.703 -2.174; H 2.068 -1.147 -0.899"}}, {"species": "CoCl2(NH2)⁺", "spin": "sextet", "⟨S²⟩_in_ωB97M-V": 8.77, "spins_relaxed": ["doublet", "quartet", "sextet"], "electronic_energies_of_other_low_spins_over_this_one_eV": {"doublet": {"ωB97M-V": 0.32, "PBE0-D3(BJ)": 0.48, "r²SCAN-D4": 0.91, "B2GP-PLYP-D3(BJ)": 0.46, "note": "This is a mixture of spins (⟨S²⟩ is 2.47 in ωB97M-V), so the pure doublet's gap may differ much."}, "quartet": {"ωB97M-V": 0.34, "PBE0-D3(BJ)": 0.48, "r²SCAN-D4": 0.82, "B2GP-PLYP-D3(BJ)": 0.5, "note": "This is a mixture of spins (⟨S²⟩ is 4.59 in ωB97M-V), so the pure quartet's gap may differ much."}}, "starts_relaxed": {"by the learned potential": 66, "by DFT": 22}, "in_ωB97X-D3(BJ)": {"parts": [{"part": "Co", "count": 1, "Hirshfeld_charge_e": 0.58, "Hirshfeld_spin": 3.01}, {"part": "Cl", "count": 2, "distances_Å": {"Co–Cl": 2.043}, "Hirshfeld_charge_e": 0.03, "Hirshfeld_spin": 0.49}, {"part": "NH2", "count": 1, "distances_Å": {"Co–N": 1.989}, "Hirshfeld_charge_e": 0.37, "Hirshfeld_spin": 1.02}], "angles_degrees": {"Cl–Co–Cl": [139], "Cl–Co–N": [111]}, "zero_point_energy_eV": 0.731, "harmonic_wavenumbers_cm⁻¹": "51 96 124 216 405 453 538 629 743 1534 3452 3549", "atoms_Å": "Co 0.000 0.000 0.000; Cl -1.523 0.930 -0.996; Cl 0.600 -0.317 1.928; N 1.269 -0.838 -1.282; H 1.160 -0.830 -2.299; H 2.121 -1.338 -1.014"}}, {"species": "CoCl2(NH2)⁻", "spin": "quartet", "⟨S²⟩_in_ωB97M-V": 3.76, "spins_relaxed": ["doublet", "quartet"], "starts_relaxed": {"by the learned potential": 48, "by DFT": 9}, "in_ωB97X-D3(BJ)": {"parts": [{"part": "Co", "count": 1, "Hirshfeld_charge_e": 0.23, "Hirshfeld_spin": 2.66}, {"part": "Cl", "count": 2, "distances_Å": {"Co–Cl": 2.264}, "Hirshfeld_charge_e": -0.46, "Hirshfeld_spin": 0.08}, {"part": "NH2", "count": 1, "distances_Å": {"Co–N": 1.863}, "Hirshfeld_charge_e": -0.31, "Hirshfeld_spin": 0.18}], "angles_degrees": {"Cl–Co–Cl": [123], "Cl–Co–N": [118]}, "zero_point_energy_eV": 0.701, "harmonic_wavenumbers_cm⁻¹": "69 84 122 166 265 287 328 588 603 1560 3569 3661", "atoms_Å": "Co 0.000 0.000 0.000; Cl -1.832 1.062 -0.801; Cl 0.347 -0.383 2.203; N 1.285 -0.588 -1.214; H 1.090 -0.954 -2.135; H 2.284 -0.552 -1.069"}}], "notes_on_the_results": {"doubts": ["In B2GP-PLYP-D3(BJ), CoCl2(NH2) slid away from the electronic state that it started in.", "In r²SCAN-D4 and B2GP-PLYP-D3(BJ), CoCl(NH2) slid away from the electronic state that it started in.", "The triplet of CoCl(NH2)⁺ lies too close to its quintet to be sure of its spin.", "In the reference determinant of B2GP-PLYP-D3(BJ), CoCl(NH2)⁻ is a mixture of spins (⟨S²⟩ is 2.42, against 2.00 for a pure triplet), which makes B2GP-PLYP-D3(BJ) less sure.", "In the reference determinant of B2GP-PLYP-D3(BJ), CoCl2⁻ is a mixture of spins (⟨S²⟩ is 2.17, against 2.00 for a pure triplet), which makes B2GP-PLYP-D3(BJ) less sure.", "The lowest state of CoCl2(NH2) at the anion's structure differs from the anion's by more than one electron's orbital, so a spectrum's first strong band may be another's."]}, "run_times": ["search over shapes, conformers and spins, with the learned potential OrbMol-v2 (6 atoms): 35 s on 4 vCPUs (AMD EPYC).", "ωB97X-D3(BJ) relaxations of a neutral species, with its vibrations, and its single points in four functionals and with spin–orbit coupling, and its ions at that structure, its Hartree–Fock orbitals and its dipole in small fields, in PySCF, 5 runs (1 to 6 atoms): 20 to 2,434 s each on 4 vCPUs (AMD EPYC).", "CCSD(T) in a quadruple-zeta basis, in PySCF, 6 runs (6 atoms): 762 to 1,389 s each on 16 vCPUs (AMD EPYC).", "search over the ions' shapes, conformers and spins, with the learned potential OrbMol-v2, 4 runs (3 to 6 atoms): 16 to 41 s each on 4 vCPUs (AMD EPYC).", "ωB97X-D3(BJ) relaxations of a cation, with its vibrations, and its single points in four functionals and with spin–orbit coupling, in PySCF, 5 runs (1 to 6 atoms): 14 to 1,435 s each on 4 vCPUs (AMD EPYC).", "ωB97X-D3(BJ) relaxations of an anion, with its vibrations, and its single points in four functionals and with spin–orbit coupling, in PySCF, 5 runs (1 to 6 atoms): 13 to 1,616 s each on 4 vCPUs (AMD EPYC).", "CCSD(T) in a quadruple-zeta basis, in PySCF, 12 runs (3 to 5 atoms): 220 to 624 s each on 8 vCPUs (AMD EPYC, Intel Xeon).", "CCSD(T) in a quadruple-zeta basis, in PySCF, 6 runs (1 to 3 atoms): 6 to 10 s each on 4 vCPUs (AMD EPYC)."]}